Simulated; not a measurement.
{"formula": "YInF6", "space_group": "Fm-3m", "property": "point defect", "of": {"defect": "interstitial F"}, "method": {"name": "HSE06 supercell at one k-point, with the atoms held where r²SCAN left them after a search in PBEsol, and corrected for its size", "program": "VASP 6.6.1, with our DFT code for the band gap and the permittivities, and pydefect 0.10.1 for the correction"}, "notes": ["Charges from +1 to −1 were calculated, in a supercell of 48 atoms whose images lie 10.4 Å apart. There, at one mean-value k-point, away from Γ, VASP relaxed nine defect structures with PBEsol, and then, with r²SCAN, the best at each charge that the defect held. A relaxation stops, often at its first step in the second functional, once it is predicted to gain under 4 meV more in the first or 8 meV in the second, and that gain is counted. One that runs out of steps may have up to 50 meV left. The size correction (after Kumagai and Oba) uses a static permittivity of 5.5.", "Each charge's spin was chosen at a k-point that splits degenerate levels, and in PBEsol unless another came close there, so a higher one may be the true one. Only its likeliest places were calculated, so a lower one may have been missed. Only the nearest neighbours are listed, so longer bonds may be left out.", "The remaining notes are on the crystal's structure and ground state.", "The gap of a halide in r²SCAN is typically 25 to 35% too narrow, by our tests."], "caution": "Some of these results are doubtful; see the notes after them.", "values": {"host_band_gap_eV": 8.29, "stable_charges": [1, 0, -1], "transition_levels": [{"charges": "+1/0", "above_valence_band_eV": 0.82, "below_conduction_band_eV": 7.47}, {"charges": "0/-1", "above_valence_band_eV": 2.7, "below_conduction_band_eV": 5.59}]}, "structure": {"cell": {"a": 8.488}, "sites": [["Y", "4a", 0, 0, 0], ["In", "4b", 0.5, 0.5, 0.5], ["F", "24e", 0.2558, 0, 0]], "relaxed_in": "r²SCAN", "starting_structure": "a calculated one from the Alexandria database"}, "ground_state": {"method": "r²SCAN", "program": "our DFT code", "energy_above_hull_meV_per_atom": 53, "magnetic_order": "none"}, "notes_on_the_results": {"notes": ["VASP then ran HSE06 on three of the defect's structures and on the perfect cell, with the atoms held. Those are the states that were stable in r²SCAN or might become so, and the hybrid hasn't tested any other charge. The valence-band top is the perfect cell's highest level, moved by r²SCAN's step from its k-point to the true top, and the gap of 8.3 eV is HSE06's by our DFT code.", "As the Fermi level rises through the gap, the defect's charge goes from +1 to 0, then −1. (+1/0) lies 0.82 eV above the valence-band top and 7.47 eV below the conduction-band bottom. (0/−1) lies 2.70 eV above the valence-band top and 5.59 eV below the conduction-band bottom.", "Counting from the valence-band top, the study from r²SCAN's energies, in the same gap, has (+1/0) at 0.96 eV; (0/−1) at 2.73 eV.", "At a charge of −1, it has 1 In at 2.17 Å, 1 Y at 2.23 Å and 2 F at 2.41 to 2.60 Å, and one F atom has moved 1.2 Å away from it. At a charge of 0, with one unpaired electron and 96% of the atoms' spin on two F, it has 1 F at 1.94 Å, 1 In at 2.31 Å and 1 Y at 2.37 Å, and one F atom has moved 1.0 Å away from it. At a charge of +1, it has 2 F at 1.69 to 1.71 Å.", "At a charge of +1 at least one starting structure didn't settle, or rearranged the whole cell, and is left out.", "In r²SCAN another spin lay about as low at a charge of +1. The hybrid wasn't run with that spin, so such a charge may be more stable than it seems here.", "In the study in r²SCAN, the last hole at a charge of +1 is bound hardly more deeply, if at all, than one that traps itself in the perfect crystal, which gains 1.83 eV with its self-interaction avoided. So it may belong or pass to the host, and that charge may not be stable. HSE06 often makes so wide a gap too narrow, by a few tenths of an eV or, in the widest, by over 2 eV, so levels may lie further from one edge or both than is given, and one just inside the true gap may be missed."], "on_the_method": {"known_error": "This sort of defect wasn't checked systematically, but donors' levels deeper than 0.1 eV were 0.3 eV from measured ones on average, and anion vacancies' 0.5 eV."}}, "run_times": {"this_property": ["Our DFT code, r²SCAN single point (8 atoms, 4×4×4 k-mesh): 7 s on 4 vCPUs (Intel Xeon).", "Our DFT code, HSE06 single point (8 atoms, 3×3×3 k-mesh): 4 s on 16 vCPUs (AMD EPYC).", "Our DFT code, r²SCAN single point with band energies (8 atoms, 5×5×5 k-mesh, bands at 4 k-points): 8 s on 4 vCPUs (Intel Xeon).", "Our DFT code, r²SCAN DFPT Γ-point phonons, permittivity and Born charges with their ground state (8 atoms, 4×4×4 k-mesh, further k-points of its own for the field's response): 26 s on 4 vCPUs (AMD EPYC).", "pydefect, finite-size charge corrections, 12 runs: 2 to 4 s each on 4 vCPUs, summing to 30 s.", "Its runs, timed or not, include those on the perfect crystal, and the semilocal search for the defect's structures."]}}